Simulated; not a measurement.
{"formula": "IrTe2", "space_group": "P-1", "property": "relaxed structure and formation energy", "method": {"name": "r²SCAN+rVV10", "program": "our DFT code", "known_error": "On layered crystals in our tests, it missed measured formation enthalpies by 0.08 eV per atom and volumes by 1.9% on average. Its competing phases and elements may have used any of our builds. Put on one zero, their energies agreed within 0.13 meV per atom in nine of ten, but about one magnetic run in fifty ended in another state."}, "notes": ["A learned potential took the relaxation's first steps, and DFT finished it. No distortion of lower symmetry was looked for, except any that an order of spins or orbitals brings, so the crystal may be unstable against one.", "The values with spin–orbit coupling rest on a further run, with no atom moved. All the others leave it out. In our tests on six compounds, our DFT code and VASP differed by 0.01 eV per atom on average in the coupling's effect on the formation energy.", "The hull is built from a list of measured and predicted phases of these elements, in the same method. Most of those were relaxed by a learned potential and then loosely by DFT, which in a few left the potential's cell as it was.", "In our tests the cohesive energies of 22 transition metals missed by 0.4 eV per atom on average, and a compound carries its elements' errors in proportion.", "The states at the Fermi level are averaged over about 0.1 eV.", "A label such as Ir1 counts that element's sites, in the structure's order.", "The formation energy is relative to fcc Ir and trigonal Te.", "A real form can lie above another if it is made at high pressure or temperature. DFT can also misrank two forms, as r²SCAN puts rutile above anatase, and hcp Co above bcc."], "values": {"formation_energy_eV_per_atom": -0.308, "energy_above_hull_meV_per_atom": 32, "cohesive_energy_eV_per_atom": 4.51, "band_gap_eV": 0.0, "states_at_fermi_level_per_eV_per_atom": 0.29, "unenhanced_sommerfeld_coefficient_mJ_per_K2_per_mol_of_atoms": 0.69, "density_g_per_cm3": 10.17, "volume_Å3_per_atom": 24.34, "magnetic_order": "none", "formation_energy_with_spin_orbit_eV_per_atom": -0.298, "band_gap_with_spin_orbit_eV": 0.0, "states_at_fermi_level_with_spin_orbit_per_eV_per_atom": 0.3, "dimensions_of_bonding": 2, "is_polar": false, "nearest_neighbours_Å": {"Ir–Te": 2.6}, "neighbours": {"Ir1 and Ir3": "6 Te at 2.63 to 2.67 Å [IrTe₆ octahedron, angles 83 to 97°]", "Ir2": "6 Te at 2.60 to 2.71 Å and 1 Ir at 3.13 Å [IrTe₆ octahedron, angles 80 to 107°]", "Te1, Te2, Te4 and Te5": "3 Ir at 2.63 to 2.71 Å", "Te3": "3 Ir (1 at 2.60 and 2 at 2.65 Å)"}, "lowest_mixture_of_other_formulas": [{"formula": "Ir3Te8", "space_group": "R-3", "share_of_atoms": 0.524, "formation_energy_eV_per_atom": -0.298, "structure_is_from": "the Materials Project"}, {"formula": "Ir2Te3", "space_group": "Pbcn", "share_of_atoms": 0.476, "formation_energy_eV_per_atom": -0.263, "structure_is_by_analogy": true}], "energy_above_that_mixture_meV_per_atom": -27}, "measured": ["Measured on IrTe2 (C2/m): Sommerfeld coefficient 0.6 mJ/(K² mol of atoms) (at low temperatures, from the heat capacity, on a polycrystal).", "Measured on IrTe2 (C2/m): band gap 0 eV (a metal, no gap).", "Measured on IrTe2 (P-3m1): density 10.3 g/cm³ (X-ray density).", "Measured on Te2Ir (C2): volume 23.77 Å³/atom (100 K, diffraction)."], "structure": {"cell": {"a": 3.971, "b": 6.71, "c": 14.524, "alpha": 97.97, "beta": 92.49, "gamma": 106.97}, "sites": [["Ir", "1a", 0, 0, 0], ["Ir", "2i", 0.1409, 0.4299, 0.5885], ["Ir", "2i", 0.4262, 0.7881, 0.2036], ["Te", "2i", 0.0528, 0.0542, 0.1841], ["Te", "2i", 0.2009, 0.4761, 0.7766], ["Te", "2i", 0.218, 0.3027, 0.4117], ["Te", "2i", 0.3693, 0.7314, 0.0179], ["Te", "2i", 0.4815, 0.8397, 0.3872]], "relaxed_in": "r²SCAN+rVV10", "before_relaxation": {"source": "a calculated one from the Materials Project", "space_group": "P-1", "cell": {"a": 3.993, "b": 6.814, "c": 14.602, "alpha": 97.23, "beta": 92.43, "gamma": 106.85}, "sites": [["Ir", "1a", 0, 0, 0], ["Ir", "2i", 0.1419, 0.4293, 0.5889], ["Ir", "2i", 0.4256, 0.7893, 0.2035], ["Te", "2i", 0.0503, 0.0511, 0.1834], ["Te", "2i", 0.2004, 0.4711, 0.7762], ["Te", "2i", 0.2185, 0.3079, 0.4129], ["Te", "2i", 0.3705, 0.7361, 0.0187], ["Te", "2i", 0.4779, 0.8359, 0.3864]]}}, "notes_on_the_results": {"notes": ["Through its 6 Te, each Ir shares edges with 6 Ir.", "The strongest bonds, judged by their lengths, form layers, and the shortest contact between those is Te–Te at 3.43 Å.", "The crystal lies 32 meV per atom above another structure of this formula, one from the Materials Project in space group C2/m. That structure has a formation energy of −0.341 eV per atom and 23.9 Å³ per atom, and is listed with 9 atoms in its primitive cell. On its own mesh of k-points, that structure's gap is zero in r²SCAN+rVV10. The Materials Project or the COD lists a sample in that space group.", "The relaxed crystal is itself among the listed phases, one from the Materials Project, and the Materials Project or the COD lists a sample in its space group.", "No lower state came from starting with parallel spins."]}, "run_times": {"relaxation_and_ground_state": ["Our DFT code, r²SCAN+rVV10 single point, 4 runs (15 atoms): from 11 s (108 k-points, light settings) to 24 s (108 k-points, spin-polarised, light settings) on 16 vCPUs (AMD EPYC), summing to 68 s.", "Our DFT code, r²SCAN+rVV10 relaxation, 2 runs (15 atoms): 47 s (120 k-points, 8 steps) and 70 s (280 k-points, 7 steps) on 16 vCPUs (AMD EPYC).", "Our DFT code, r²SCAN+rVV10 single point with band energies (15 atoms, 144 k-points, bands at 370 k-points): 45 s on 16 vCPUs (AMD EPYC).", "Our DFT code, r²SCAN+rVV10 single point with density of states (15 atoms, 70 k-points, 560-point k-mesh for the density of states): 31 s on 16 vCPUs (AMD EPYC).", "Our DFT code, r²SCAN+rVV10+SOC single point with density of states (15 atoms, 70 k-points, 560-point k-mesh for the density of states): 2.8 min on 16 vCPUs (AMD EPYC).", "Together these used 1.9 vCPU-hours."]}}